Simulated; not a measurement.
{"formula": "Ba3InS4Cl", "space_group": "I4/mcm", "property": "the gap and the moments in HISS, a hybrid with two range separations", "method": {"name": "a middle-range hybrid, starting from the crystal as relaxed in r²SCAN+rVV10", "program": "dft", "run_in": "HISS", "in_general": "HISS has exact exchange only at middle range (Lucero et al., 2012). Spin–orbit coupling and zero-point motion are left out. Allowing for those, in our tests it usually beat HSE06 in main-group semiconductors above 1.5 eV (tetrahedral ones mostly within 0.3), copper and silver halides, and wide-gap ionic crystals, though there it stays too narrow. Narrower gaps were too wide, and transition-metal oxides' by up to 3 eV. The DFT code gives the levels and the moments, and our own scripts find the band edges among them.", "caveats": ["The authors of HISS fitted its three parameters partly to the band gaps of a small set of solids, and this crystal may have been among them."]}, "notes": ["The DFT code calculated the crystal as relaxed in r²SCAN+rVV10, with no atom moved, in HISS, which has exact exchange only at middle range, on PBE: at most 36%, where two electrons are 0.8 Å apart, and none where they meet or are far apart."], "values": {"band_gap_by_HISS_in_eV": 4.31, "excess_of_the_least_direct_gap_over_the_band_gap_by_HISS_in_eV": 0.15}, "structure": {"cell": {"a": 8.335, "c": 14.435}, "sites": [["Ba", "4a", 0, 0, 0.25], ["Ba", "8h", 0.1533, 0.6533, 0], ["In", "4b", 0, 0.5, 0.25], ["S", "16l", 0.1597, 0.6597, 0.3574], ["Cl", "4c", 0, 0, 0]], "relaxed_in": "r²SCAN+rVV10", "starting_structure": "a measured one from the Crystallography Open Database"}, "notes_on_the_results": {"notes": ["Band gap (HISS): 4.31 eV, indirect, from Γ to the zone-boundary point k = (0, 0, 1). The least direct gap is 4.46 eV, at the zone-boundary point k = (0, 0, 1). r²SCAN+rVV10's own gap is 3.26 eV, and its least direct gap is 3.37 eV. Here k is in the reciprocal axes of the conventional cell."]}, "run_times": {"this_calculation": ["HISS single point with band energies (18 atoms, 16 k-points, bands at 4 k-points): 3.6 min on 16 vCPUs (Intel Xeon)."]}}